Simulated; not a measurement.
{"formula": "Cd3ZnTe4", "space_group": "P-43m", "property": "band gap under pressure", "method": {"name": "r²SCAN+rVV10, from cells of slightly less and more volume with the shape and atoms relaxed, at 0 K", "program": "dft", "known_error": "In our tests of r²SCAN on nine mostly stiff crystals without moments, the gap's dE/d ln V was on average 1.0 eV from the measured one and its dE/dP 7 meV per GPa, though a soft crystal's error per GPa can be many times that."}, "notes": ["The slopes leave out spin–orbit coupling, which can change them.", "The remaining notes are on the crystal's structure and ground state.", "The gap in r²SCAN+rVV10 is typically 20 to 30% too narrow, by our tests.", "With spin–orbit coupling a gap in r²SCAN+rVV10 is usually too narrow, so it needn't be nearer the real one than the gap without."], "structure": {"cell": {"a": 6.406}, "sites": [["Cd", "3c", 0, 0.5, 0.5], ["Zn", "1a", 0, 0, 0], ["Te", "4e", 0.2393, 0.2393, 0.2393]], "relaxed_in": "r²SCAN+rVV10", "starting_structure": "an ordered model of a disordered alloy, made by putting other elements into a structure from the Materials Project or the Crystallography Open Database and relaxing it with the learned potential PET-OMat"}, "values": {"gap_slope_with_pressure_meV_per_GPa": 79.8, "gap_slope_with_log_volume_eV": -3.58, "least_direct_gap_slope_with_log_volume_eV": -3.58, "hydrostatic_bulk_modulus_GPa": 44.9}, "ground_state": {"method": "r²SCAN+rVV10", "program": "dft", "energy_above_hull_meV_per_atom": 8, "band_gap_eV": 1.29, "band_gap_with_spin_orbit_eV": 1.03, "magnetic_order": "none"}, "notes_on_the_results": {"notes": ["With 2% less and more volume (steps of 0.02 in ln V), and the shape and atoms relaxed, the pressure changes by +0.94 and −0.86 GPa, which is a bulk modulus of 44.9 GPa.", "The r²SCAN+rVV10 gap changes by +72 meV when squeezed and by −71 meV when stretched, so dE/d ln V is −3.58 eV and dE/dP is 79.8 meV per GPa.", "The gap stays direct, so the least direct gap has nearly the same slope."]}, "run_times": {"this_property": ["r²SCAN+rVV10 relaxation in a fixed cell, 3 runs (8 atoms, 128 k-points): from 12 s (1 step) to 15 s (2 steps) on 4 vCPUs (AMD EPYC), summing to 41 s.", "r²SCAN+rVV10 single point with band energies, 3 runs (8 atoms, 32 k-points, bands at 26 k-points): 11 to 13 s each on 4 vCPUs (AMD EPYC), summing to 36 s.", "Together these used 5.1 vCPU-minutes."]}}